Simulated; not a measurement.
{"material": "PtSn on 4H-SiC(0001)", "family": "contacts to silicon carbide", "design": {"semiconductor": "4H-SiC", "face": "(0001)", "contact": "PtSn"}, "name": "PtSn on 4H-SiC(0001)", "semiconductor": "4H-SiC", "semiconductor_face": "(0001)", "contact": "PtSn", "contact_structure": "relaxed from COD 1539840", "contact_space_group": "P6_3/mmc", "spin": "none, so any magnetic order is left out", "terminating_element": null, "segregated_element": null, "method": "Periodic cells of alternating semiconductor and contact, each with two interfaces and its own orientation of the contact, which takes the strain. The learned potential PET-MAD chose each cell's endings and arrangement. Our DFT code then relaxed all but the semiconductor's middle in r²SCAN (PAW, 480 eV). A barrier joins r²SCAN's Fermi level to the bulk's HSE06 band edges through the electrostatic potential in that middle, with spin–orbit coupling in the valence edge. It is the named face's, and the interface energy is the mean of that face's and the opposite one's. The interface energy is against the bulk semiconductor and the strained contact, whose strain energy is the learned potential's, at the chemical potentials given, which are in the middle of any range that is left free, and against the pure element for any added atoms. That with no reservoir has each cell at the potentials that favour it least, of those that the two crystals allow. A relaxation has settled once its forces are under 0.12 eV/Å and the next step promises under 0.03 eV, or once they are under 0.35 eV/Å and two steps have gained under 0.03 eV.", "check_against_measurements": {"summary": "This method failed its comparison with measurements on such contacts. Against 8 published barriers of cleanly laid or reacted contacts on bare 6H-SiC, it was 0.39 eV off (root mean square), and 0.18 eV too high on average. Seven more, on oxygen-covered 3C-SiC, were 0.71 eV too low. Over all 15, the difference between two contacts was 0.51 eV off, which is worse than the 0.41 eV of predicting none, and had the right sign in only 12 of 23 pairs that differ by 0.2 eV or more. Most compounds, and interface energies, are unchecked. The calculated gaps are 0.11 to 0.14 eV under the measured ones in Hara's thesis (Kyoto University). So these values are this method's, and aren't known to be a real contact's.", "properties": {}}, "notes": ["on this polar face the barrier is rough, as the potential's slope in the semiconductor's middle is followed in a straight line to the face", "every interface is clean and at 0 K; the search lets the outer 3 to 4 Å of each crystal mix, which for a reactive metal can take up most or all of the contact, as that may be only 11 Å thick", "the search is short and can miss the lowest arrangement, and the barriers have no image lowering or band bending", "the k-mesh is shifted to leave out the zone's centre, so states at a band's very edge aren't sampled; a negative barrier means that the Fermi level lies in the band, and its size is rough", "VASP supplied the band edges' small steps from the k-mesh to the true extrema, and the spin–orbit shift", "the search could add or remove outer atoms, so the element that meets the contact needn't be the one that usually ends this face"], "electron_barrier_eV": 1.87, "hole_barrier_eV": 1.27, "hse06_band_gap_eV": 3.14, "interface_energy_J_per_m2": 1.34, "interface_energy_with_no_reservoir_J_per_m2": 2.21, "values_are": "means over the cells", "cells_without_a_result": 0, "barrier_standard_error_eV": 0.19, "barrier_standard_error_is": "from the 0.27 eV by which such a contact's cells usually scatter", "chemical_potentials_against_the_elements_eV": {"Si": -0.36, "C": -0.36, "Pt": -0.67, "Sn": -0.67}, "cells": [{"contact_face": "(0001)", "contact_strains_percent": [-1.7, -1.7], "area_angstrom2": 57.4, "formula": "C62Pt24Si70Sn20", "electron_barrier_eV": 2.03, "hole_barrier_eV": 1.11, "interface_energy_J_per_m2": 1.32, "rough_electron_barrier_at_the_opposite_face_eV": 1.32, "k_mesh": [4, 4, 1], "largest_force_eV_per_angstrom": 0.069, "relaxation_settled": true, "thickest_mixed_layer_angstrom": 0.0, "contact_atoms": 44, "contact_atoms_over_3.6_angstrom_from_the_semiconductors": 29, "structure_from_the_learned_potential": {"lattice_angstrom": [[-1.538, 7.991, 0.0], [-6.152, -5.327, 0.0], [-0.447, 2.292, 40.125]], "species": ["Pt", "Pt", "Pt", "Pt", "Sn", "Sn", "Sn", "Sn", "Pt", "Pt", "Pt", "Pt", "Si", "Si", "Si", "Si", "Si", "Si", "Si", "C", "C", "C", "C", "C", "C", "C", "Si", "Si", "Si", "Si", "Si", "Si", "Si", "C", "C", "C", "C", "C", "C", "C", "Si", "Si", "Si", "Si", "Si", "Si", "Si", "C", "C", "C", "C", "C", "C", "C", "Si", "Si", "Si", "Si", "Si", "Si", "Si", "C", "C", "C", "C", "C", "C", "C", "Si", "Si", "Si", "Si", "Si", "Si", "Si", "C", "C", "C", "C", "C", "C", "C", "Si", "Si", "Si", "Si", "Si", "Si", "Si", "C", "C", "C", "C", "C", "C", "C", "Si", "Si", "Si", "Si", "Si", "Si", "Si", "C", "C", "C", "C", "C", "C", "C", "Si", "Si", "Si", "Si", "Si", "Si", "Si", "C", "C", "C", "C", "C", "C", "C", "Si", "Si", "Si", "Si", "Si", "Si", "Si", "C", "C", "C", "C", "C", "C", "Si", "Si", "Si", "Si", "Si", "Si", "Si", "Pt", "Pt", "Pt", "Pt", "Sn", "Sn", "Sn", "Sn", "Pt", "Pt", "Pt", "Pt", "Sn", "Sn", "Sn", "Sn", "Pt", "Pt", "Pt", "Pt", "Sn", "Sn", "Sn", "Sn", "Pt", "Pt", "Pt", "Pt", "Sn", "Sn", "Sn", "Sn"], "cartesian_positions_angstrom": [[-1.53, 4.44, -16.625], [-0.746, 0.551, -16.536], [-4.705, 1.735, -16.53], [-3.757, -2.283, -16.537], [-2.431, 2.32, -15.315], [-5.396, -0.609, -15.313], [-2.916, 6.283, -15.313], [-6.143, 3.554, -15.112], [-1.537, 4.436, -13.747], [-4.495, 1.263, -13.656], [-1.282, 0.592, -13.651], [-3.458, -1.867, -13.656], [-1.017, 2.596, -12.35], [-6.36, 0.481, -12.349], [-3.39, 4.901, -12.349], [-3.082, -0.006, -12.306], [-4.812, -2.955, -12.132], [-7.34, 2.636, -12.135], [-4.77, 2.976, -12.132], [-6.154, 0.033, -10.472], [-1.508, 2.644, -10.472], [-3.108, 5.306, -10.473], [-3.079, -0.003, -10.446], [-4.611, -2.678, -10.3], [-7.683, 2.671, -10.301], [-4.627, 2.663, -10.3], [-1.539, 4.437, -9.853], [-1.542, -0.912, -9.808], [-4.633, -0.877, -9.805], [-3.057, 1.782, -9.806], [-6.159, -3.553, -9.698], [-6.152, 1.768, -9.698], [-4.611, 4.442, -9.698], [-1.539, 4.437, -7.934], [-3.062, 1.77, -7.904], [-1.549, -0.902, -7.904], [-4.62, -0.875, -7.903], [-4.609, 4.441, -7.836], [-6.158, -3.55, -7.836], [-6.153, 1.768, -7.836], [-1.548, 6.203, -7.251], [-6.156, -1.765, -7.251], [-3.064, 3.546, -7.251], [-3.084, -1.77, -7.241], [-4.605, 0.889, -7.241], [-1.541, 0.876, -7.242], [-6.153, 3.55, -7.216], [-1.54, 0.881, -5.35], [-3.068, 3.548, -5.355], [-6.152, -1.769, -5.356], [-1.544, 6.21, -5.356], [-3.08, -1.772, -5.35], [-4.608, 0.888, -5.35], [-6.152, 3.551, -5.335], [-6.154, -3.55, -4.724], [-1.538, 4.439, -4.722], [-4.614, -0.886, -4.721], [-6.153, 1.771, -4.724], [-1.54, -0.891, -4.721], [-3.073, 1.774, -4.721], [-4.61, 4.439, -4.724], [-6.152, -3.552, -2.836], [-1.538, 4.44, -2.836], [-4.614, -0.888, -2.836], [-6.152, 1.776, -2.836], [-1.538, -0.888, -2.836], [-3.076, 1.776, -2.836], [-4.614, 4.44, -2.836], [-4.614, -2.664, -2.205], [-6.152, 0.0, -2.205], [-3.076, 0.0, -2.205], [-4.614, 2.664, -2.205], [0.0, 0.0, -2.205], [-1.538, 2.664, -2.205], [-3.076, 5.327, -2.205], [-4.614, -2.664, -0.312], [-6.152, 0.0, -0.312], [-3.076, 0.0, -0.312], [-4.614, 2.664, -0.312], [0.0, 0.0, -0.312], [-1.538, 2.664, -0.312], [-3.076, 5.327, -0.312], [-6.152, -3.552, 0.312], [-1.538, 4.44, 0.312], [-4.614, -0.888, 0.312], [-6.152, 1.776, 0.312], [-1.538, -0.888, 0.312], [-3.076, 1.776, 0.312], [-4.614, 4.44, 0.312], [-6.152, -3.552, 2.199], [-1.538, 4.44, 2.199], [-4.614, -0.888, 2.199], [-6.152, 1.776, 2.199], [-1.538, -0.888, 2.199], [-3.076, 1.776, 2.199], [-4.614, 4.44, 2.199], [-1.538, 0.888, 2.83], [-3.076, 3.552, 2.83], [-6.152, -1.776, 2.83], [-1.538, 6.215, 2.83], [-3.076, -1.776, 2.83], [-4.614, 0.888, 2.83], [-6.152, 3.552, 2.83], [-1.541, 0.888, 4.724], [-3.077, 3.553, 4.733], [-6.151, -1.763, 4.718], [-1.539, 6.212, 4.73], [-3.083, -1.78, 4.729], [-4.606, 0.895, 4.73], [-6.144, 3.549, 4.713], [-6.145, -3.544, 5.307], [-1.542, 4.434, 5.362], [-4.615, -0.877, 5.356], [-6.148, 1.776, 5.347], [-1.546, -0.894, 5.347], [-3.069, 1.785, 5.371], [-4.618, 4.435, 5.366], [-6.119, -3.547, 7.158], [-1.55, -0.902, 7.231], [-6.152, 1.776, 7.234], [-4.621, -0.858, 7.249], [-4.626, 4.431, 7.269], [-1.548, 4.422, 7.264], [-3.058, 1.792, 7.284], [-0.012, 0.019, 7.795], [-4.626, -2.635, 7.862], [-3.068, 0.019, 7.885], [-6.187, 0.008, 7.878], [-1.465, 2.634, 7.906], [-3.088, 5.308, 7.898], [-4.621, 2.65, 7.92], [-0.11, 0.139, 9.654], [-6.26, 0.058, 9.755], [-3.084, 0.041, 9.772], [-4.761, -2.575, 9.771], [-3.175, 5.325, 9.787], [-4.715, 2.652, 9.833], [-6.518, -3.319, 10.056], [-1.527, -0.861, 10.372], [-6.361, 1.851, 10.407], [-4.685, -0.776, 10.397], [-4.772, 4.456, 10.438], [-1.624, 4.819, 10.764], [-3.439, 1.608, 10.808], [-1.613, 2.727, 11.978], [-1.688, 6.691, 12.376], [-4.372, 0.166, 12.569], [-5.002, 4.057, 12.701], [-5.175, -2.172, 13.596], [-1.922, 0.465, 13.659], [-2.728, 4.577, 13.837], [-5.778, 1.877, 14.042], [-1.223, 2.707, 15.093], [-2.007, 6.752, 15.243], [-4.23, 0.009, 15.281], [-5.066, 4.108, 15.378], [-3.504, 2.285, 16.61], [-6.585, -0.396, 16.572], [-2.733, -1.704, 16.698], [-5.849, -4.338, 16.627], [-4.296, 0.077, 18.034], [-1.215, 2.753, 17.976], [-5.064, 4.06, 18.087], [-1.952, 6.73, 18.002], [-1.968, 0.53, 19.384], [-5.064, -2.144, 19.418], [-2.747, 4.515, 19.402], [-5.817, 1.839, 19.422], [-4.26, 0.077, 20.8], [-1.226, 2.747, 20.787], [-5.057, 4.05, 20.823], [-1.984, 6.735, 20.762], [-3.511, 2.291, 22.209], [-6.554, -0.356, 22.144], [-2.752, -1.741, 22.155], [-5.858, -4.338, 22.151]]}, "structure_relaxed_in_r2scan": {"lattice_angstrom": [[-1.538, 7.991, 0.0], [-6.152, -5.327, 0.0], [-0.438, 2.299, 40.17]], "species": ["Pt", "Pt", "Pt", "Pt", "Sn", "Sn", "Sn", "Sn", "Pt", "Pt", "Pt", "Pt", "Si", "Si", "Si", "Si", "Si", "Si", "Si", "C", "C", "C", "C", "C", "C", "C", "Si", "Si", "Si", "Si", "Si", "Si", "Si", "C", "C", "C", "C", "C", "C", "C", "Si", "Si", "Si", "Si", "Si", "Si", "Si", "C", "C", "C", "C", "C", "C", "C", "Si", "Si", "Si", "Si", "Si", "Si", "Si", "C", "C", "C", "C", "C", "C", "C", "Si", "Si", "Si", "Si", "Si", "Si", "Si", "C", "C", "C", "C", "C", "C", "C", "Si", "Si", "Si", "Si", "Si", "Si", "Si", "C", "C", "C", "C", "C", "C", "C", "Si", "Si", "Si", "Si", "Si", "Si", "Si", "C", "C", "C", "C", "C", "C", "C", "Si", "Si", "Si", "Si", "Si", "Si", "Si", "C", "C", "C", "C", "C", "C", "C", "Si", "Si", "Si", "Si", "Si", "Si", "Si", "C", "C", "C", "C", "C", "C", "Si", "Si", "Si", "Si", "Si", "Si", "Si", "Pt", "Pt", "Pt", "Pt", "Sn", "Sn", "Sn", "Sn", "Pt", "Pt", "Pt", "Pt", "Sn", "Sn", "Sn", "Sn", "Pt", "Pt", "Pt", "Pt", "Sn", "Sn", "Sn", "Sn", "Pt", "Pt", "Pt", "Pt", "Sn", "Sn", "Sn", "Sn"], "cartesian_positions_angstrom": [[-1.533, 4.443, -16.636], [-0.739, 0.545, -16.558], [-4.725, 1.785, -16.518], [-3.774, -2.268, -16.541], [-2.422, 2.314, -15.341], [-5.415, -0.59, -15.323], [-2.926, 6.269, -15.334], [-6.156, 3.57, -15.092], [-1.537, 4.438, -13.722], [-4.507, 1.285, -13.665], [-1.237, 0.592, -13.679], [-3.473, -1.9, -13.684], [-0.991, 2.585, -12.349], [-6.348, 0.494, -12.344], [-3.412, 4.896, -12.344], [-3.075, -0.009, -12.353], [-4.787, -2.957, -12.11], [-7.342, 2.655, -12.114], [-4.778, 2.969, -12.112], [-6.154, 0.039, -10.468], [-1.5, 2.642, -10.472], [-3.112, 5.301, -10.466], [-3.075, -0.005, -10.474], [-4.606, -2.679, -10.28], [-7.68, 2.675, -10.285], [-4.632, 2.662, -10.282], [-1.539, 4.436, -9.855], [-1.546, -0.909, -9.813], [-4.625, -0.875, -9.811], [-3.057, 1.776, -9.816], [-6.158, -3.55, -9.686], [-6.152, 1.767, -9.685], [-4.609, 4.441, -9.684], [-1.538, 4.438, -7.931], [-3.061, 1.769, -7.906], [-1.551, -0.899, -7.904], [-4.616, -0.873, -7.904], [-4.607, 4.44, -7.826], [-6.157, -3.548, -7.828], [-6.154, 1.766, -7.827], [-1.551, 6.204, -7.25], [-6.154, -1.761, -7.251], [-3.062, 3.544, -7.251], [-3.083, -1.768, -7.24], [-4.603, 0.888, -7.241], [-1.542, 0.877, -7.241], [-6.152, 3.55, -7.213], [-1.54, 0.881, -5.349], [-3.068, 3.546, -5.355], [-6.152, -1.767, -5.355], [-1.547, 6.21, -5.355], [-3.081, -1.772, -5.349], [-4.607, 0.889, -5.35], [-6.152, 3.551, -5.333], [-6.154, -3.549, -4.723], [-1.538, 4.438, -4.721], [-4.614, -0.885, -4.72], [-6.153, 1.771, -4.723], [-1.541, -0.89, -4.72], [-3.073, 1.773, -4.72], [-4.61, 4.439, -4.723], [-6.152, -3.552, -2.836], [-1.538, 4.44, -2.836], [-4.614, -0.888, -2.836], [-6.152, 1.776, -2.836], [-1.538, -0.888, -2.836], [-3.076, 1.776, -2.836], [-4.614, 4.44, -2.836], [-4.614, -2.664, -2.205], [-6.152, 0.0, -2.205], [-3.076, 0.0, -2.205], [-4.614, 2.664, -2.205], [0.0, 0.0, -2.205], [-1.538, 2.664, -2.205], [-3.076, 5.327, -2.205], [-4.614, -2.664, -0.312], [-6.152, 0.0, -0.312], [-3.076, 0.0, -0.312], [-4.614, 2.664, -0.312], [0.0, 0.0, -0.312], [-1.538, 2.664, -0.312], [-3.076, 5.327, -0.312], [-6.152, -3.552, 0.312], [-1.538, 4.44, 0.312], [-4.614, -0.888, 0.312], [-6.152, 1.776, 0.312], [-1.538, -0.888, 0.312], [-3.076, 1.776, 0.312], [-4.614, 4.44, 0.312], [-6.152, -3.552, 2.199], [-1.538, 4.44, 2.199], [-4.614, -0.888, 2.199], [-6.152, 1.776, 2.199], [-1.538, -0.888, 2.199], [-3.076, 1.776, 2.199], [-4.614, 4.44, 2.199], [-1.538, 0.888, 2.83], [-3.076, 3.552, 2.83], [-6.152, -1.776, 2.83], [-1.538, 6.215, 2.83], [-3.076, -1.776, 2.83], [-4.614, 0.888, 2.83], [-6.152, 3.552, 2.83], [-1.539, 0.886, 4.72], [-3.077, 3.55, 4.727], [-6.15, -1.767, 4.713], [-1.537, 6.21, 4.724], [-3.081, -1.782, 4.724], [-4.605, 0.893, 4.725], [-6.143, 3.545, 4.705], [-6.139, -3.549, 5.304], [-1.541, 4.431, 5.357], [-4.613, -0.88, 5.352], [-6.147, 1.774, 5.344], [-1.543, -0.897, 5.344], [-3.068, 1.781, 5.369], [-4.618, 4.432, 5.36], [-6.111, -3.553, 7.144], [-1.543, -0.907, 7.222], [-6.15, 1.772, 7.229], [-4.617, -0.864, 7.241], [-4.624, 4.426, 7.261], [-1.544, 4.418, 7.251], [-3.058, 1.783, 7.278], [-0.006, 0.018, 7.789], [-4.621, -2.639, 7.854], [-3.061, 0.01, 7.878], [-6.187, 0.002, 7.866], [-1.459, 2.626, 7.888], [-3.085, 5.302, 7.886], [-4.618, 2.642, 7.914], [-0.113, 0.141, 9.652], [-6.267, 0.049, 9.736], [-3.081, 0.028, 9.77], [-4.76, -2.578, 9.767], [-3.176, 5.311, 9.774], [-4.709, 2.644, 9.831], [-6.513, -3.328, 10.043], [-1.527, -0.871, 10.367], [-6.362, 1.841, 10.405], [-4.696, -0.776, 10.396], [-4.767, 4.454, 10.429], [-1.627, 4.829, 10.756], [-3.45, 1.587, 10.807], [-1.62, 2.724, 11.959], [-1.678, 6.699, 12.374], [-4.428, 0.195, 12.556], [-4.992, 4.083, 12.697], [-5.151, -2.153, 13.637], [-1.955, 0.473, 13.612], [-2.711, 4.572, 13.833], [-5.793, 1.913, 14.058], [-1.208, 2.713, 15.153], [-2.045, 6.781, 15.258], [-4.216, 0.041, 15.312], [-5.062, 4.127, 15.417], [-3.512, 2.308, 16.633], [-6.584, -0.372, 16.572], [-2.745, -1.689, 16.732], [-5.836, -4.338, 16.666], [-4.305, 0.092, 18.067], [-1.221, 2.759, 17.995], [-5.068, 4.071, 18.139], [-1.953, 6.719, 18.036], [-1.974, 0.524, 19.401], [-5.069, -2.143, 19.442], [-2.759, 4.515, 19.426], [-5.83, 1.854, 19.452], [-4.277, 0.084, 20.821], [-1.238, 2.743, 20.793], [-5.054, 4.049, 20.875], [-1.987, 6.73, 20.794], [-3.516, 2.307, 22.262], [-6.558, -0.353, 22.182], [-2.759, -1.721, 22.195], [-5.86, -4.333, 22.182]]}}, {"contact_face": "(10-10)", "contact_strains_percent": [-0.9, -2.7], "area_angstrom2": 65.5, "formula": "C64Pt31Si73Sn24", "electron_barrier_eV": 1.71, "hole_barrier_eV": 1.43, "interface_energy_J_per_m2": 1.37, "rough_electron_barrier_at_the_opposite_face_eV": 1.23, "k_mesh": [6, 2, 1], "largest_force_eV_per_angstrom": 0.028, "relaxation_settled": true, "thickest_mixed_layer_angstrom": 0.0, "contact_atoms": 55, "contact_atoms_over_3.6_angstrom_from_the_semiconductors": 36, "structure_from_the_learned_potential": {"lattice_angstrom": [[0.0, 5.327, 0.0], [-12.303, 0.0, 0.0], [0.531, -1.233, 38.972]], "species": ["Sn", "Sn", "Sn", "Sn", "Sn", "Sn", "Pt", "Pt", "Pt", "Pt", "Pt", "Pt", "Si", "Si", "Si", "Si", "Si", "Si", "Si", "Si", "C", "C", "C", "C", "C", "C", "C", "C", "Si", "Si", "Si", "Si", "Si", "Si", "Si", "Si", "C", "C", "C", "C", "C", "C", "C", "C", "Si", "Si", "Si", "Si", "Si", "Si", "Si", "Si", "C", "C", "C", "C", "C", "C", "C", "C", "Si", "Si", "Si", "Si", "Si", "Si", "Si", "Si", "C", "C", "C", "C", "C", "C", "C", "C", "Si", "Si", "Si", "Si", "Si", "Si", "Si", "Si", "C", "C", "C", "C", "C", "C", "C", "C", "Si", "Si", "Si", "Si", "Si", "Si", "Si", "Si", "C", "C", "C", "C", "C", "C", "C", "C", "Si", "Si", "Si", "Si", "Si", "Si", "Si", "Si", "C", "C", "C", "C", "C", "C", "C", "C", "Si", "Si", "Si", "Si", "Si", "Si", "Si", "Si", "C", "C", "C", "C", "C", "C", "C", "C", "Si", "Si", "Si", "Si", "Si", "Si", "Si", "Si", "Si", "Pt", "Pt", "Pt", "Pt", "Pt", "Pt", "Pt", "Sn", "Sn", "Sn", "Sn", "Sn", "Sn", "Pt", "Pt", "Pt", "Pt", "Pt", "Pt", "Sn", "Sn", "Sn", "Sn", "Sn", "Sn", "Pt", "Pt", "Pt", "Pt", "Pt", "Pt", "Sn", "Sn", "Sn", "Sn", "Sn", "Sn", "Pt", "Pt", "Pt", "Pt", "Pt", "Pt"], "cartesian_positions_angstrom": [[-10.55, 1.627, -13.917], [-2.352, 1.55, -13.706], [-6.496, 1.594, -13.681], [-4.313, 4.116, -12.87], [-8.448, 4.169, -12.864], [-0.284, 4.36, -12.804], [-10.352, 0.195, -11.611], [-6.26, 3.419, -11.227], [-2.71, 0.014, -11.197], [-10.892, 2.788, -11.197], [-1.678, 2.66, -11.114], [-7.542, 0.781, -11.061], [-4.694, 4.67, -9.875], [-9.045, 2.134, -9.838], [-0.034, 1.516, -9.825], [-3.371, 1.764, -9.737], [-5.766, 1.646, -9.728], [-7.877, 4.241, -9.69], [-11.201, 4.535, -9.656], [-1.261, 4.449, -9.619], [-4.613, 4.439, -7.939], [-9.223, 1.8, -7.934], [-12.309, 1.76, -7.916], [-3.08, 1.746, -7.865], [-6.127, 1.784, -7.873], [-10.769, 4.446, -7.84], [-7.69, 4.452, -7.845], [-1.555, 4.42, -7.799], [-7.682, 0.91, -7.28], [-10.752, 0.906, -7.267], [-6.139, 3.556, -7.263], [-3.101, 3.534, -7.254], [-1.541, 0.883, -7.231], [-12.307, 3.53, -7.22], [-9.229, 3.556, -7.233], [-4.613, 0.87, -7.218], [-12.302, 3.54, -5.337], [-1.534, 0.89, -5.344], [-9.229, 3.554, -5.347], [-10.76, 0.895, -5.366], [-6.147, 3.555, -5.363], [-7.69, 0.898, -5.371], [-3.087, 3.545, -5.357], [-4.613, 0.877, -5.338], [-10.764, 4.443, -4.722], [-12.298, 1.771, -4.715], [-7.687, 4.447, -4.73], [-9.224, 1.778, -4.723], [-4.616, 4.433, -4.715], [-6.153, 1.777, -4.725], [-1.543, 4.434, -4.723], [-3.077, 1.773, -4.717], [-10.765, 4.44, -2.836], [-12.303, 1.776, -2.836], [-7.69, 4.44, -2.836], [-9.227, 1.776, -2.836], [-4.614, 4.44, -2.836], [-6.152, 1.776, -2.836], [-1.538, 4.44, -2.836], [-3.076, 1.776, -2.836], [-9.227, 5.327, -2.205], [-10.765, 2.664, -2.205], [-6.152, 5.327, -2.205], [-7.69, 2.664, -2.205], [-3.076, 5.327, -2.205], [-4.614, 2.664, -2.205], [0.0, 0.0, -2.205], [-1.538, 2.664, -2.205], [-9.227, 5.327, -0.312], [-10.765, 2.664, -0.312], [-6.152, 5.327, -0.312], [-7.69, 2.664, -0.312], [-3.076, 5.327, -0.312], [-4.614, 2.664, -0.312], [0.0, 0.0, -0.312], [-1.538, 2.664, -0.312], [-10.765, 4.44, 0.312], [-12.303, 1.776, 0.312], [-7.69, 4.44, 0.312], [-9.227, 1.776, 0.312], [-4.614, 4.44, 0.312], [-6.152, 1.776, 0.312], [-1.538, 4.44, 0.312], [-3.076, 1.776, 0.312], [-10.765, 4.44, 2.199], [-12.303, 1.776, 2.199], [-7.69, 4.44, 2.199], [-9.227, 1.776, 2.199], [-4.614, 4.44, 2.199], [-6.152, 1.776, 2.199], [-1.538, 4.44, 2.199], [-3.076, 1.776, 2.199], [-12.303, 3.552, 2.83], [-1.538, 0.888, 2.83], [-9.227, 3.552, 2.83], [-10.765, 0.888, 2.83], [-6.152, 3.552, 2.83], [-7.69, 0.888, 2.83], [-3.076, 3.552, 2.83], [-4.614, 0.888, 2.83], [-12.304, 3.558, 4.727], [-1.539, 0.893, 4.721], [-9.228, 3.554, 4.725], [-10.764, 0.892, 4.719], [-6.15, 3.55, 4.731], [-7.684, 0.886, 4.726], [-3.075, 3.552, 4.729], [-4.614, 0.882, 4.727], [-10.766, 4.448, 5.347], [-12.303, 1.778, 5.343], [-7.689, 4.437, 5.353], [-9.223, 1.774, 5.339], [-4.612, 4.435, 5.362], [-6.145, 1.773, 5.357], [-1.54, 4.45, 5.351], [-3.08, 1.773, 5.35], [-9.22, 1.771, 7.221], [-12.3, 1.784, 7.229], [-3.084, 1.773, 7.237], [-1.543, 4.464, 7.241], [-10.765, 4.458, 7.237], [-7.692, 4.43, 7.246], [-6.14, 1.768, 7.253], [-4.616, 4.432, 7.261], [-1.549, 2.68, 7.831], [-10.749, 2.677, 7.834], [-7.686, 2.644, 7.864], [-9.222, 5.334, 7.876], [-6.157, 5.318, 7.881], [-0.002, 0.012, 7.883], [-3.088, 0.007, 7.898], [-4.604, 2.657, 7.904], [-1.556, 2.701, 9.684], [-10.732, 2.697, 9.7], [-7.686, 2.605, 9.758], [-6.179, 5.298, 9.782], [-9.215, 5.332, 9.789], [-3.112, 5.334, 9.816], [-0.007, 0.036, 9.818], [-4.587, 2.642, 9.827], [-0.004, 1.865, 10.299], [-7.702, 4.373, 10.388], [-10.755, 4.457, 10.421], [-1.564, 4.448, 10.431], [-6.135, 1.74, 10.448], [-9.26, 1.779, 10.458], [-3.007, 1.779, 10.478], [-4.648, 4.426, 10.47], [-12.247, 2.819, 12.434], [-7.917, 3.426, 12.514], [-5.42, 4.287, 12.699], [-2.059, 1.675, 12.754], [-10.452, 4.317, 12.792], [-1.838, 4.315, 12.809], [-5.804, 1.654, 12.802], [-10.026, 1.656, 12.825], [-7.914, 0.367, 13.899], [-12.226, 0.449, 14.139], [-3.831, 0.355, 14.194], [-5.884, 3.003, 15.24], [-1.861, 3.032, 15.29], [-10.066, 3.02, 15.283], [-7.982, 1.68, 16.419], [-12.117, 1.708, 16.577], [-3.866, 1.684, 16.564], [-7.958, 4.358, 16.399], [-12.1, 4.372, 16.519], [-3.906, 4.348, 16.581], [-5.964, 0.361, 17.74], [-10.013, 0.362, 17.719], [-1.835, 0.348, 17.808], [-7.989, 3.028, 18.841], [-12.096, 3.043, 18.943], [-3.88, 3.018, 18.958], [-10.034, 1.704, 20.132], [-1.84, 1.69, 20.198], [-5.949, 1.689, 20.123], [-10.023, 4.366, 20.129], [-1.838, 4.352, 20.197], [-5.959, 4.349, 20.149], [-7.988, 0.38, 21.37], [-12.07, 0.368, 21.404], [-3.91, 0.334, 21.405], [-10.043, 3.045, 22.552], [-1.857, 3.036, 22.599], [-5.9, 3.0, 22.548], [-12.086, 1.707, 23.809], [-3.867, 1.644, 23.778], [-7.964, 1.684, 23.763], [-12.117, 4.386, 23.802], [-3.923, 4.353, 23.879], [-7.959, 4.366, 23.749]]}, "structure_relaxed_in_r2scan": {"lattice_angstrom": [[0.0, 5.327, 0.0], [-12.303, 0.0, 0.0], [0.556, -1.293, 38.955]], "species": ["Sn", "Sn", "Sn", "Sn", "Sn", "Sn", "Pt", "Pt", "Pt", "Pt", "Pt", "Pt", "Si", "Si", "Si", "Si", "Si", "Si", "Si", "Si", "C", "C", "C", "C", "C", "C", "C", "C", "Si", "Si", "Si", "Si", "Si", "Si", "Si", "Si", "C", "C", "C", "C", "C", "C", "C", "C", "Si", "Si", "Si", "Si", "Si", "Si", "Si", "Si", "C", "C", "C", "C", "C", "C", "C", "C", "Si", "Si", "Si", "Si", "Si", "Si", "Si", "Si", "C", "C", "C", "C", "C", "C", "C", "C", "Si", "Si", "Si", "Si", "Si", "Si", "Si", "Si", "C", "C", "C", "C", "C", "C", "C", "C", "Si", "Si", "Si", "Si", "Si", "Si", "Si", "Si", "C", "C", "C", "C", "C", "C", "C", "C", "Si", "Si", "Si", "Si", "Si", "Si", "Si", "Si", "C", "C", "C", "C", "C", "C", "C", "C", "Si", "Si", "Si", "Si", "Si", "Si", "Si", "Si", "C", "C", "C", "C", "C", "C", "C", "C", "Si", "Si", "Si", "Si", "Si", "Si", "Si", "Si", "Si", "Pt", "Pt", "Pt", "Pt", "Pt", "Pt", "Pt", "Sn", "Sn", "Sn", "Sn", "Sn", "Sn", "Pt", "Pt", "Pt", "Pt", "Pt", "Pt", "Sn", "Sn", "Sn", "Sn", "Sn", "Sn", "Pt", "Pt", "Pt", "Pt", "Pt", "Pt", "Sn", "Sn", "Sn", "Sn", "Sn", "Sn", "Pt", "Pt", "Pt", "Pt", "Pt", "Pt"], "cartesian_positions_angstrom": [[-10.584, 1.69, -13.883], [-2.362, 1.611, -13.695], [-6.54, 1.671, -13.639], [-4.358, 4.232, -12.866], [-8.55, 4.236, -12.83], [-0.329, 4.405, -12.783], [-10.444, 0.296, -11.531], [-6.247, 3.377, -11.224], [-2.676, 0.009, -11.188], [-10.809, 2.889, -11.25], [-1.719, 2.652, -11.122], [-7.543, 0.75, -11.047], [-4.724, 4.734, -9.868], [-9.03, 2.136, -9.845], [0.019, 1.573, -9.89], [-3.37, 1.737, -9.726], [-5.772, 1.654, -9.696], [-7.856, 4.223, -9.676], [-11.23, 4.52, -9.635], [-1.261, 4.394, -9.609], [-4.616, 4.447, -7.937], [-9.218, 1.794, -7.938], [-12.294, 1.754, -7.941], [-3.079, 1.745, -7.86], [-6.122, 1.784, -7.848], [-10.772, 4.443, -7.833], [-7.681, 4.447, -7.839], [-1.553, 4.41, -7.794], [-7.681, 0.908, -7.275], [-10.748, 0.902, -7.268], [-6.135, 3.557, -7.253], [-3.102, 3.535, -7.257], [-1.531, 0.879, -7.247], [-12.304, 3.521, -7.215], [-9.226, 3.55, -7.238], [-4.609, 0.872, -7.203], [-12.301, 3.536, -5.334], [-1.53, 0.888, -5.351], [-9.229, 3.551, -5.348], [-10.76, 0.893, -5.363], [-6.145, 3.555, -5.354], [-7.691, 0.896, -5.366], [-3.09, 3.543, -5.356], [-4.611, 0.875, -5.328], [-10.763, 4.44, -4.726], [-12.297, 1.768, -4.716], [-7.687, 4.445, -4.731], [-9.224, 1.777, -4.724], [-4.615, 4.432, -4.713], [-6.154, 1.776, -4.725], [-1.543, 4.432, -4.728], [-3.073, 1.772, -4.72], [-10.765, 4.44, -2.836], [-12.303, 1.776, -2.836], [-7.69, 4.44, -2.836], [-9.227, 1.776, -2.836], [-4.614, 4.44, -2.836], [-6.152, 1.776, -2.836], [-1.538, 4.44, -2.836], [-3.076, 1.776, -2.836], [-9.227, 5.327, -2.205], [-10.765, 2.664, -2.205], [-6.152, 5.327, -2.205], [-7.69, 2.664, -2.205], [-3.076, 5.327, -2.205], [-4.614, 2.664, -2.205], [0.0, 0.0, -2.205], [-1.538, 2.664, -2.205], [-9.227, 5.327, -0.312], [-10.765, 2.664, -0.312], [-6.152, 5.327, -0.312], [-7.69, 2.664, -0.312], [-3.076, 5.327, -0.312], [-4.614, 2.664, -0.312], [0.0, 0.0, -0.312], [-1.538, 2.664, -0.312], [-10.765, 4.44, 0.312], [-12.303, 1.776, 0.312], [-7.69, 4.44, 0.312], [-9.227, 1.776, 0.312], [-4.614, 4.44, 0.312], [-6.152, 1.776, 0.312], [-1.538, 4.44, 0.312], [-3.076, 1.776, 0.312], [-10.765, 4.44, 2.199], [-12.303, 1.776, 2.199], [-7.69, 4.44, 2.199], [-9.227, 1.776, 2.199], [-4.614, 4.44, 2.199], [-6.152, 1.776, 2.199], [-1.538, 4.44, 2.199], [-3.076, 1.776, 2.199], [-12.303, 3.552, 2.83], [-1.538, 0.888, 2.83], [-9.227, 3.552, 2.83], [-10.765, 0.888, 2.83], [-6.152, 3.552, 2.83], [-7.69, 0.888, 2.83], [-3.076, 3.552, 2.83], [-4.614, 0.888, 2.83], [-12.306, 3.557, 4.725], [-1.54, 0.894, 4.719], [-9.231, 3.553, 4.722], [-10.766, 0.892, 4.716], [-6.152, 3.549, 4.727], [-7.686, 0.886, 4.723], [-3.077, 3.552, 4.728], [-4.615, 0.884, 4.724], [-10.768, 4.449, 5.347], [-12.304, 1.778, 5.345], [-7.692, 4.436, 5.35], [-9.226, 1.774, 5.339], [-4.614, 4.436, 5.36], [-6.147, 1.773, 5.354], [-1.541, 4.451, 5.352], [-3.081, 1.774, 5.351], [-9.226, 1.77, 7.218], [-12.303, 1.784, 7.228], [-3.082, 1.774, 7.236], [-1.546, 4.461, 7.24], [-10.769, 4.457, 7.235], [-7.694, 4.428, 7.239], [-6.143, 1.769, 7.246], [-4.618, 4.432, 7.256], [-1.548, 2.68, 7.84], [-10.755, 2.677, 7.84], [-7.691, 2.642, 7.857], [-9.225, 5.332, 7.87], [-6.161, 5.318, 7.872], [-0.005, 0.013, 7.887], [-3.09, 0.007, 7.898], [-4.604, 2.656, 7.902], [-1.547, 2.703, 9.695], [-10.741, 2.696, 9.705], [-7.687, 2.607, 9.751], [-6.178, 5.304, 9.77], [-9.216, 5.333, 9.781], [-3.11, 5.337, 9.812], [-0.005, 0.03, 9.815], [-4.588, 2.646, 9.825], [-0.003, 1.849, 10.309], [-7.703, 4.381, 10.36], [-10.752, 4.457, 10.421], [-1.567, 4.456, 10.434], [-6.136, 1.744, 10.439], [-9.262, 1.779, 10.445], [-3.011, 1.784, 10.476], [-4.647, 4.428, 10.449], [-12.216, 2.778, 12.465], [-7.893, 3.389, 12.468], [-5.376, 4.242, 12.685], [-2.057, 1.674, 12.717], [-10.445, 4.308, 12.791], [-1.775, 4.312, 12.815], [-5.843, 1.577, 12.806], [-9.992, 1.645, 12.809], [-7.952, 0.291, 13.904], [-12.208, 0.465, 14.121], [-3.799, 0.349, 14.146], [-5.895, 2.995, 15.208], [-1.856, 3.029, 15.28], [-10.06, 3.036, 15.282], [-7.982, 1.66, 16.383], [-12.1, 1.708, 16.606], [-3.867, 1.68, 16.522], [-7.95, 4.338, 16.438], [-12.101, 4.378, 16.492], [-3.926, 4.348, 16.549], [-5.959, 0.385, 17.736], [-10.004, 0.344, 17.708], [-1.849, 0.327, 17.777], [-7.99, 2.997, 18.836], [-12.088, 3.078, 18.932], [-3.887, 3.013, 18.922], [-10.046, 1.697, 20.111], [-1.834, 1.693, 20.15], [-5.947, 1.704, 20.134], [-9.998, 4.365, 20.131], [-1.852, 4.352, 20.19], [-5.95, 4.357, 20.134], [-7.986, 0.386, 21.386], [-12.072, 0.36, 21.396], [-3.908, 0.356, 21.398], [-10.024, 3.044, 22.538], [-1.866, 3.04, 22.591], [-5.906, 3.008, 22.557], [-12.068, 1.716, 23.776], [-3.856, 1.658, 23.788], [-7.951, 1.69, 23.781], [-12.111, 4.382, 23.804], [-3.948, 4.379, 23.863], [-7.968, 4.37, 23.77]]}}], "notes_on_the_results": {"notes": ["the search could add or remove atoms at the chemical potentials given, as if from a reservoir, and the interface energy includes what that gained; had the two crystals been their only source, with pure elements left over, the same cells would give 2.21 J/m², or less if those elements reacted in turn"]}, "run_times": ["structure search with the learned potential PET-MAD, 2 runs (176 to 192 atoms): 946 to 1,000 s each on 16 vCPUs (AMD EPYC).", "r²SCAN relaxation in our DFT code, 2 runs (176 to 192 atoms): 189 to 513 s each on 16 vCPUs (AMD EPYC, Intel Xeon).", "r²SCAN single point in our DFT code (176 atoms): 770 s on 16 vCPUs (Intel Xeon).", "r²SCAN single point in our DFT code (192 atoms): 173 s on 16 vCPUs (AMD EPYC)."]}